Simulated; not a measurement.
{"formula": "Pd3BiTe", "space_group": "P2/m", "property": "relaxed structure and formation energy", "method": {"name": "r²SCAN", "program": "dft", "known_error": "On compounds other than oxides and halides in our tests, it missed measured formation enthalpies by 0.06 eV per atom and volumes by 1.6% on average. Its competing phases and elements may have used any of our builds. Put on one zero, their energies agreed within 0.13 meV per atom in nine of ten, but about one magnetic run in fifty ended in another state."}, "notes": ["The values with spin–orbit coupling rest on a further run, with no atom moved. All the others leave it out. In our tests on four compounds of Pb, formation energies lay 0.12 eV per atom below measured enthalpies on average without the coupling, and 0.03 below with it.", "The hull is built from a list of measured and predicted phases of these elements, in the same method. Most of those were relaxed by a learned potential and then loosely by DFT, which in a few left the potential's cell as it was.", "In our tests the cohesive energies of 22 transition metals missed by 0.4 eV per atom on average, and a compound carries its elements' errors in proportion.", "Without spin–orbit coupling, which lowers free atoms of Tl, Pb, Bi and Po, the cohesive energy is too high.", "The states at the Fermi level are averaged over about 0.1 eV.", "A label such as Pd1 counts that element's sites, in the structure's order.", "The formation energy is relative to fcc Pd (ferromagnetic in r²SCAN, unlike the real metal; the moments lower that metal by about 10 meV per Pd atom), rhombohedral Bi and trigonal Te.", "Our list of phases has no other structure of this formula, so none was compared."], "values": {"formation_energy_eV_per_atom": -0.248, "energy_above_hull_meV_per_atom": 91, "cohesive_energy_eV_per_atom": 3.62, "band_gap_eV": 0.0, "states_at_fermi_level_per_eV_per_atom": 0.58, "unenhanced_sommerfeld_coefficient_mJ_per_K2_per_mol_of_atoms": 1.38, "density_g_per_cm3": 9.98, "volume_Å3_per_atom": 21.82, "magnetic_order": "none", "formation_energy_with_spin_orbit_eV_per_atom": -0.218, "band_gap_with_spin_orbit_eV": 0.0, "states_at_fermi_level_with_spin_orbit_per_eV_per_atom": 0.61, "dimensions_of_bonding": 3, "is_polar": false, "nearest_neighbours_Å": {"Pd–Te": 2.72, "Pd–Bi": 2.74}, "neighbours": {"Pd1": "2 Te at 2.72 Å, 2 Bi at 2.80 Å and 6 Pd at 2.86 to 2.93 Å", "Pd2": "2 Te at 2.73 Å, 2 Bi at 2.76 Å and 6 Pd at 2.79 to 2.95 Å", "Pd3": "3 Bi (1 at 2.74, 1 at 2.86 and 1 at 3.01 Å), 2 Te at 2.88 Å and 5 Pd (2 at 2.89, 2 at 2.90 and 1 at 3.16 Å)", "Bi": "7 Pd at 2.74 to 3.01 Å", "Te": "6 Pd (2 at 2.72, 2 at 2.73 and 2 at 2.88 Å)"}, "shortest_distances_of_other_pairs_Å": {"Bi–Bi": 3.53}, "lowest_mixture_of_other_formulas": [{"formula": "Pd3Te2", "space_group": "R32", "share_of_atoms": 0.5, "formation_energy_eV_per_atom": -0.398, "structure_is_from": "OQMD"}, {"formula": "PdBi", "space_group": "P6_3/mmc", "share_of_atoms": 0.267, "formation_energy_eV_per_atom": -0.298, "structure_is_from": "the Materials Project"}, {"formula": "Pd5Bi2", "space_group": "C2/m", "share_of_atoms": 0.233, "formation_energy_eV_per_atom": -0.256, "structure_is_from": "the Materials Project"}], "energy_above_that_mixture_meV_per_atom": 91}, "structure": {"cell": {"a": 5.862, "b": 5.739, "c": 6.546, "beta": 97.68}, "sites": [["Pd", "2i", 0, 0.2512, 0], ["Pd", "2j", 0.5, 0.2574, 0], ["Pd", "2m", 0.3001, 0, 0.3121], ["Bi", "2m", 0.2166, 0, 0.7146], ["Te", "2n", 0.2864, 0.5, 0.2791]], "relaxed_in": "r²SCAN", "before_relaxation": {"source": "a calculated one from the Alexandria database", "space_group": "P2/m", "cell": {"a": 5.903, "b": 5.77, "c": 6.62, "beta": 98.11}, "sites": [["Pd", "2i", 0, 0.2532, 0], ["Pd", "2j", 0.5, 0.2572, 0], ["Pd", "2m", 0.302, 0, 0.3136], ["Bi", "2m", 0.2132, 0, 0.7139], ["Te", "2n", 0.2924, 0.5, 0.2792]]}}, "notes_on_the_results": {"notes": ["DFT reaches this structure both by itself and after a learned potential has taken the relaxation's first steps. No distortion of lower symmetry was looked for, except any that an order of spins or orbitals brings, so the crystal may be unstable against one.", "No lower state came from starting with parallel or opposed spins."]}, "run_times": {"relaxation_and_ground_state": ["The learned potential PET-MAD, first guess at the structure, which DFT may not use (10 atoms): 7 s on 4 vCPUs (AMD EPYC).", "r²SCAN single point, 3 runs (10 atoms): from 20 s (144 k-points, light settings) to 34 s (40 k-points, spin-polarised) on 4 vCPUs (Intel Xeon), summing to 87 s.", "r²SCAN single point, 10 runs: from 5 s to 25 s (both of those: 10 atoms, 144 k-points, spin-polarised, light settings) on 16 vCPUs, summing to 2.1 min.", "r²SCAN relaxation, 3 runs (10 atoms): from 4 s (72 k-points, 4 steps) to 24 s (168 k-points, 6 steps) on 16 vCPUs, summing to 50 s.", "r²SCAN single point with band energies (10 atoms, 210 k-points, bands at 288 k-points): 31 s on 16 vCPUs (Intel Xeon).", "r²SCAN single point with density of states (10 atoms, 90 k-points, 720-point k-mesh for the density of states): 6 s on 16 vCPUs (AMD EPYC).", "r²SCAN+SOC single point with density of states (10 atoms, 90 k-points, 720-point k-mesh for the density of states): 69 s on 16 vCPUs (Intel Xeon).", "Together these used 81 vCPU-minutes."]}}